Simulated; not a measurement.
{"formula": "K5PaS5", "space_group": "C2/m", "property": "electric field gradients and quadrupole couplings", "method": {"name": "r²SCAN+rVV10", "program": "dft", "known_error": "In our tests on 74 crystals, 83 quadrupole couplings of various elements lay typically 10% from the measured ones, and within 25% four times in five, though small ones can be far off."}, "notes": ["The gradients are for atoms at rest. Vzz is the tensor's principal value of largest size. A coupling is the size of eQVzz/h, for the isotope's tabulated quadrupole moment Q (Stone, IAEA, INDC(NDS)-0833, 2021). A site's number counts its element's sites in the structure's order. The gradients are calculated with harder PAW data than usual, which can change the gradients at elements other than Pa by about a tenth.", "Spin–orbit coupling is left out, which can move the gradients at and beside Pa. In our tests it moved some heavy elements' by next to nothing, and Bi's in Bi₂Se₃ by over half.", "The remaining notes are on the crystal's structure and ground state.", "Few compounds of Pa have been made, so a missing competing phase is likelier than usual.", "The gap in r²SCAN+rVV10 is typically 20 to 30% too narrow, by our tests.", "With spin–orbit coupling a gap in r²SCAN+rVV10 is usually too narrow, so it needn't be nearer the real one than the gap without."], "structure": {"cell": {"a": 14.383, "b": 5.861, "c": 8.523, "beta": 109.24}, "sites": [["K", "2a", 0, 0, 0], ["K", "4i", 0.3027, 0, 0.1834], ["K", "4i", 0.3243, 0, 0.6538], ["Pa", "2c", 0, 0, 0.5], ["S", "2d", 0, 0.5, 0.5], ["S", "4i", 0.133, 0, 0.3533], ["S", "4i", 0.1408, 0, 0.7934]], "relaxed_in": "r²SCAN+rVV10", "starting_structure": "a calculated one from the Alexandria database"}, "values": {"sites": {"K1": {"Vzz_1e21_V_per_m2": 6.01, "asymmetry": 0.53, "isotope": "39K", "quadrupole_coupling_size_MHz": 8.77, "highest_NQR_line_MHz": 4.58}, "K2": {"Vzz_1e21_V_per_m2": 2.6, "asymmetry": 0.8, "isotope": "39K", "quadrupole_coupling_size_MHz": 3.78, "highest_NQR_line_MHz": 2.08}, "K3": {"Vzz_1e21_V_per_m2": 3.2, "asymmetry": 0.31, "isotope": "39K", "quadrupole_coupling_size_MHz": 4.67, "highest_NQR_line_MHz": 2.37}, "Pa": {"Vzz_1e21_V_per_m2": 38.9, "asymmetry": 0.17, "Vzz_axis": "along b"}, "S1": {"Vzz_1e21_V_per_m2": 3.9, "asymmetry": 0.12, "isotope": "33S", "quadrupole_coupling_size_MHz": 6.54, "highest_NQR_line_MHz": 3.28}, "S2": {"Vzz_1e21_V_per_m2": -1.06, "asymmetry": 0.13, "isotope": "33S", "quadrupole_coupling_size_MHz": 1.77, "highest_NQR_line_MHz": 0.889}, "S3": {"Vzz_1e21_V_per_m2": -0.84, "asymmetry": 0.73, "isotope": "33S", "quadrupole_coupling_size_MHz": 1.4, "highest_NQR_line_MHz": 0.762}}}, "ground_state": {"method": "r²SCAN+rVV10", "program": "dft", "energy_above_hull_meV_per_atom": 40, "magnetic_order": "none"}, "run_times": {"this_property": ["r²SCAN+rVV10 single point with electric field gradients (11 atoms, 135 k-points, 800 eV cutoff): 62 s on 16 vCPUs (Intel Xeon)."]}}